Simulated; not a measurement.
{"formula": "Mg6IrAg5", "space_group": "Immm", "property": "orbital make-up of the electronic states", "method": {"name": "r²SCAN, with Löwdin's projections of the states", "program": "our DFT code", "known_error": "In our tests on 61 crystals, our DFT code and VASP agreed within 0.05 eV on a centre and 1 point on a share nine times in ten, but another choice of orbitals often changes a share by 10 to 60% of itself, and typically moves a centre by 0.1 eV, or by 0.3 for an early metal's d and 0.7 for a metal's p."}, "notes": ["Our DFT code projects the states on free atoms' orbitals, made orthogonal by Löwdin's method, and our own script averages over energy, so counts and shares are approximate.", "A shell's centre is the mean energy of the middle 80% of its filled states, over all its element's atoms, and its marks are the means around their 10% and 90% points. Its count includes its share of the bonds, so a formally empty shell has one too.", "Energies are from the Fermi level, and states are counted down to −12 eV. A shell may have gaps between its marks, so its centre is a mean and needn't be a level. Weight in a distant band can pull a mark far out, and the centre too.", "Densities of states are of both spins, and are converged to about 5%, except beside narrow peaks and in dips. Those at the Fermi level are averaged over about 0.1 eV, so beside a steep edge they take in its tail.", "These states are calculated without spin–orbit coupling, which would split Ir 5d."], "caution": "Some of these results are doubtful; see the notes after them.", "structure": {"cell": {"a": 4.624, "b": 6.481, "c": 13.923}, "sites": [["Mg", "4g", 0, 0.2322, 0], ["Mg", "8l", 0, 0.2582, 0.3408], ["Ir", "2b", 0, 0.5, 0.5], ["Ag", "2c", 0.5, 0.5, 0], ["Ag", "4i", 0, 0, 0.1726], ["Ag", "4j", 0.5, 0, 0.3309]], "relaxed_in": "r²SCAN", "starting_structure": "a calculated one from the Alexandria database"}, "values": {"filled_shells": {"Ir 5d": {"electrons_per_atom": 8.8, "centre_eV": -2.15, "lower_mark_eV": -3.5, "upper_mark_eV": -1.1}, "Ag 4d": {"electrons_per_atom": 9.9, "centre_eV": -5.4, "lower_mark_eV": -6.1, "upper_mark_eV": -4.6}}, "states_at_the_fermi_level_per_eV_per_atom": 0.31, "mean_states_per_eV_per_atom_in_ranges_from_the_fermi_level": {"−1.5 to 0 eV": 0.34, "−0.3 to 0 eV": 0.32, "0 to 0.3 eV": 0.31, "0 to 1.5 eV": 0.27}, "shares_at_the_fermi_level_percent": {"Ir 5d": 16, "Ag 4d": 4, "the rest": 80}, "states_at_the_fermi_level_per_eV_per_atom_of_its_element": {"Ir 5d": 0.59, "Ag 4d": 0.031}}, "ground_state": {"method": "r²SCAN", "program": "our DFT code", "energy_above_hull_meV_per_atom": 5, "magnetic_order": "none"}, "notes_on_the_results": {"notes": ["Within 1.5 eV of the Fermi level the density of states, per eV and atom and averaged over about 0.1 eV, is highest (0.39) at −0.85 eV. Within 1.5 eV of the Fermi level it is lowest (0.24) at +1.20 eV.", "The rest of the states lies in shells that aren't named, such as most elements' outer s, or in no orbital, as between the atoms. At the Fermi level it is so large that the named shells are a poor description. Most metals' empty p shells aren't projected on, so their neighbours' counts and shares take in part of that weight."]}, "run_times": {"this_property": ["Our DFT code, r²SCAN single point with density of states (12 atoms, 8×8×8 k-mesh, 15×15×15 k-mesh for the density of states): 42 s on 16 vCPUs (AMD EPYC)."]}}